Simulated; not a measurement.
{"formula": "FeVO4", "space_group": "P-1", "property": "Bader charges", "method": {"name": "r²SCAN+U (U = 2.5 eV on Fe and 1 eV on V), with Bader's analysis of the density", "program": "our DFT code", "known_error": "In our tests on over 100 crystals, our DFT code's and VASP's mean charges of an element differed by 0.01 e in the median, and by about 0.3 e at most, in perchlorates, where our DFT code's match a calculation with all the electrons."}, "notes": ["Sites are numbered by element in the order of the structure's list, and are given only where an element's atoms differ by 0.05 e or more.", "A Bader charge is not an oxidation state: in a salt it's usually smaller, and in an alloy it also counts how the atoms share the space.", "Our own script averages the atoms' charges, and gives any maximum of the density on a bond between two like atoms of a non-metal or metalloid to those atoms.", "The remaining notes are on the crystal's structure and ground state.", "In our tests on oxides, the gap in r²SCAN with a U missed measured ones by 0.5 eV on average, and was about as often too wide as too narrow.", "r²SCAN+U can choose the wrong magnetic order, or give one to a crystal that really has none."], "structure": {"cell": {"a": 6.715, "b": 8.074, "c": 9.352, "alpha": 96.8, "beta": 106.44, "gamma": 101.6}, "sites": [["Fe", "2i", 0.0266, 0.1957, 0.4856], ["Fe", "2i", 0.2431, 0.8067, 0.088], ["Fe", "2i", 0.4673, 0.3899, 0.7113], ["V", "2i", 0.0059, 0.4972, 0.7576], ["V", "2i", 0.2004, 0.1014, 0.8419], ["V", "2i", 0.4772, 0.2004, 0.3718], ["O", "2i", 0.0499, 0.3546, 0.3468], ["O", "2i", 0.0557, 0.2006, 0.9269], ["O", "2i", 0.0551, 0.0294, 0.6472], ["O", "2i", 0.1503, 0.3732, 0.6765], ["O", "2i", 0.1602, 0.5958, 0.9296], ["O", "2i", 0.2365, 0.6325, 0.2352], ["O", "2i", 0.2541, 0.9373, 0.9242], ["O", "2i", 0.2669, 0.7976, 0.5393], ["O", "2i", 0.3519, 0.0149, 0.2482], ["O", "2i", 0.3565, 0.2317, 0.5177], ["O", "2i", 0.4516, 0.2378, 0.8587], ["O", "2i", 0.4734, 0.3717, 0.2805]], "relaxed_in": "r²SCAN+U (U = 2.5 eV on Fe and 1 eV on V)", "starting_structure": "a measured one from the Crystallography Open Database"}, "values": {"mean_charges_e": {"Fe": 2.0, "V": 2.32, "O": -1.08}, "charges_of_unlike_sites_e": {"Fe1": 2.01, "Fe2": 2.03, "Fe3": 1.95, "O1": -1.02, "O2": -1.02, "O3": -1.15, "O4": -1.18, "O5": -0.97, "O6": -1.15, "O7": -0.99, "O8": -1.04, "O9": -1.04, "O10": -1.17, "O11": -1.15, "O12": -1.07}, "mean_basin_volumes_Å3": {"Fe": 8.1, "V": 7.5, "O": 15.5}}, "ground_state": {"method": "r²SCAN+U", "program": "our DFT code", "energy_above_hull_meV_per_atom": 0, "magnetic_order": "antiferromagnetic"}, "run_times": {"this_property": ["Our DFT code, r²SCAN+U single point with Bader charges (36 atoms, 96 k-points, spin-polarised): 4.8 min on 16 vCPUs (AMD EPYC)."]}}